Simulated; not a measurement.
{"formula": "CoGeS", "space_group": "P2_1", "property": "elastic stiffness", "method": {"name": "r²SCAN, from the stresses under strains of about 1% with the atoms relaxed, at 0 K", "program": "dft", "known_error": "In our tests of r²SCAN on semiconductors and insulators without moments, the bulk modulus was typically 6% from the measured one (167 crystals), and the shear modulus 4%, mostly too high (57)."}, "notes": ["The constants are the independent ones, in Voigt's notation, with x along a and y in the plane of a and b.", "The first three moduli are a polycrystal's, as Hill's means of Reuss's and Voigt's bounds, and they give the sound speeds and the Debye temperature. The hydrostatic bulk modulus is a single crystal's, in the limit of zero pressure. The minimum conductivity is Cahill's estimate of what vibrations alone would carry in the same solid fully disordered, at high temperature, and isn't the crystal's.", "An elastically stable crystal can still have unstable vibrations."], "caution": "The crystal's structure or ground state is in some doubt; see the notes after the results.", "values": {"bulk_modulus_GPa": 138, "shear_modulus_GPa": 105, "young_modulus_GPa": 251, "poisson_ratio": 0.2, "elastically_stable": true, "elastic_constants_GPa": {"C11": 286, "C12": 58.9, "C13": 68.3, "C22": 320, "C23": 50.8, "C33": 283, "C44": 98.5, "C55": 89.4, "C66": 117, "C15": 12.2, "C25": -13.7, "C35": -31.0, "C46": -23.1}, "density_g_per_cm3": 6.33, "hydrostatic_bulk_modulus_GPa": 137, "bulk_modulus_bounds_GPa": [137, 138], "shear_modulus_bounds_GPa": [102, 108], "universal_anisotropy_index": 0.32, "bulk_over_shear_modulus": 1.31, "young_moduli_along_x_y_z_GPa": [257, 301, 251], "linear_compressibilities_along_x_y_z_per_TPa": [2.35, 2.31, 2.66], "longitudinal_sound_speed_km_per_s": 6.63, "transverse_sound_speed_km_per_s": 4.08, "mean_sound_speed_km_per_s": 4.5, "debye_temperature_K": 552, "minimum_lattice_thermal_conductivity_W_per_m_K": 1.4}, "structure": {"cell": {"a": 5.759, "b": 5.674, "c": 5.81, "beta": 115.2}, "sites": [["Co", "2a", 0.2108, 0, 0.4768], ["Co", "2a", 0.2444, 0.4979, 0.9496], ["Ge", "2a", 0.155, 0.1349, 0.0738], ["Ge", "2a", 0.3473, 0.6323, 0.384], ["S", "2a", 0.16, 0.3692, 0.5739], ["S", "2a", 0.3499, 0.8744, 0.8798]], "relaxed_in": "r²SCAN", "starting_structure": "a calculated one from the Alexandria database"}, "ground_state": {"method": "r²SCAN", "program": "dft", "energy_above_hull_meV_per_atom": 20, "magnetic_order": "none"}, "notes_on_the_results": {"notes": ["The remaining notes are on the crystal's structure and ground state.", "In r²SCAN, a gap as narrow as this crystal's is often half the real one, or less."]}, "run_times": {"this_property": ["r²SCAN relaxation in a fixed cell for the elastic constants, 8 runs (12 atoms, 300 k-points): from 26 s to 59 s (both of those: 5 steps) on 16 vCPUs (AMD EPYC), summing to 6.5 min."]}}